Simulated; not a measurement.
{"formula": "MnGa2WO8", "space_group": "Cmmm", "property": "electric field gradients and quadrupole couplings", "method": {"name": "r²SCAN+U (U = 1.7 eV on Mn and 3 eV on W)", "program": "dft", "known_error": "In our tests on 74 crystals, none a known magnet or with a U, 83 quadrupole couplings lay typically 10% from the measured ones, but small ones can be far off, and in four salts with nearly degenerate d orbitals Fe's Mössbauer splittings were mostly 1.6 to 3 times too large."}, "notes": ["The gradients are for atoms at rest. Vzz is the tensor's principal value of largest size. A coupling is the size of eQVzz/h, for the isotope's tabulated quadrupole moment Q (Stone, IAEA, INDC(NDS)-0833, 2021). A site's number counts its element's sites in the structure's order.", "Spin–orbit coupling is left out, which can move the gradients at and beside W. In our tests it moved some heavy elements' by next to nothing, and Bi's in Bi₂Se₃ by over half.", "We haven't compared a gradient at W with measurement, so the known error doesn't cover it.", "The gradients are those of the magnetic state, whose order, uneven filling of the orbitals or slight distortion can give a site a gradient or an asymmetry that the structure's symmetry forbids. Where it makes a site's atoms differ, the largest is given. An NQR line leaves out the hyperfine field of that order, which would split it.", "The remaining notes are on the crystal's structure and ground state.", "In our tests on oxides, the gap in r²SCAN with a U missed measured ones by 0.5 eV on average, and was about as often too wide as too narrow.", "r²SCAN+U can choose the wrong magnetic order, or give one to a crystal that really has none."], "caution": "Some of these results are doubtful; see the notes after them.", "values": {"sites": {"Mn": {"Vzz_1e21_V_per_m2": -6.41, "asymmetry": 0.28, "isotope": "55Mn", "quadrupole_coupling_size_MHz": 51.1, "highest_NQR_line_MHz": 15.1}, "Ga": {"Vzz_1e21_V_per_m2": 8.16, "asymmetry": 0.24, "Vzz_axis": "along b (towards a neighbouring O)", "isotope": "69Ga", "quadrupole_coupling_size_MHz": 33.7, "highest_NQR_line_MHz": 17.0}, "W": {"Vzz_1e21_V_per_m2": 21.3, "asymmetry": 0.12}, "O1": {"Vzz_1e21_V_per_m2": -10.5, "asymmetry": 0.62, "isotope": "17O", "quadrupole_coupling_size_MHz": 6.49, "highest_NQR_line_MHz": 1.83}, "O2": {"Vzz_1e21_V_per_m2": -5.12, "asymmetry": 0.02, "isotope": "17O", "quadrupole_coupling_size_MHz": 3.17, "highest_NQR_line_MHz": 0.95}, "O3": {"Vzz_1e21_V_per_m2": 7.08, "asymmetry": 0.93, "isotope": "17O", "quadrupole_coupling_size_MHz": 4.38, "highest_NQR_line_MHz": 1.17}}}, "structure": {"cell": {"a": 6.316, "b": 6.622, "c": 5.853}, "sites": [["Mn", "2a", 0, 0, 0], ["Ga", "4l", 0, 0.5, 0.242], ["W", "2d", 0, 0, 0.5], ["O", "4g", 0.297, 0, 0], ["O", "4h", 0.3037, 0, 0.5], ["O", "8n", 0, 0.1884, 0.2526]], "relaxed_in": "r²SCAN+U (U = 1.7 eV on Mn and 3 eV on W)", "starting_structure": "a calculated one from the Alexandria database"}, "ground_state": {"method": "r²SCAN+U", "program": "dft", "energy_above_hull_meV_per_atom": 41, "magnetic_order": "antiferromagnetic"}, "notes_on_the_results": {"notes": ["By Löwdin's projections, Ga's p orbital along the axis of Vzz holds 0.43 electrons, and the two across it 0.43 each on average. These counts move charge from anions to cations, so they compare only between sites with like neighbours, and to about 0.03 electron. In our tests an imbalance of under 0.2 electron followed the gradient poorly.", "Where the asymmetry is near 1, Vzz's sign and axis say little."]}, "run_times": {"this_property": ["r²SCAN+U single point with electric field gradients (24 atoms, 144 k-points, spin-polarised): 26 s on 16 vCPUs (AMD EPYC).", "r²SCAN+U single point (24 atoms, 144 k-points, spin-polarised): 27 s on 16 vCPUs (AMD EPYC).", "Together these used 14 vCPU-minutes."]}}